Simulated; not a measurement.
{"formula": "Ga0.25Sc0.75TaO4", "space_group": "P2/c", "property": "random alloy", "of": {"alloy": "Ga1-xScxTaO4", "x": 0.75}, "method": {"name": "r²SCAN on a special quasirandom cell of 120 atoms, at 0 K and without the entropy of mixing; the gap is HSE06's without spin–orbit coupling, self-consistent on one k-point, plus what a dense mesh adds in the end members, and with degenerate band edges averaged", "program": "The DFT code, and icet 4.0 for the arrangement", "known_error": "In our tests on 35 oxides of early transition metals to which it gave over 4 eV, HSE06's gap was always wider than the measured one, mostly an edge of absorption, by 1.0 eV on average; in 15 alloys, mostly of tetrahedral semiconductors, its bowing was 0.2 eV off on average."}, "notes": ["A point with no name holds a band edge of an end member, and in the alloy may lie on a valley's slope.", "The gap with spin–orbit coupling is HSE06's, less the 0.02 eV that the coupling takes from the end members' gaps in r²SCAN, in proportion.", "In our tests two codes' mixing energies differed by up to 1.3 meV per atom, which here would be 0.04 eV in the interaction parameter.", "The distances are means over each shared site's 6 nearest atoms.", "Coordinates of k are in the reciprocal axes of the conventional cell."], "structure": {"cell": {"a": 4.753, "b": 5.667, "c": 5.071, "beta": 89.02}, "sites": [[{"Ga": 0.25, "Sc": 0.75}, "2e", 0, 0.174, 0.25], ["Ta", "2f", 0.5, 0.6786, 0.25], ["O", "4g", 0.2341, 0.1156, 0.9095], ["O", "4g", 0.2801, 0.3915, 0.4314]], "relaxed_in": "r²SCAN", "starting_structure": "one between the relaxed GaTaO4 and ScTaO4, both begun in the structure of GaTaO4, which is a calculated one from the Materials Cloud three-dimensional crystals database, as copied in the data set Massive Atomic Diversity"}, "values": {"band_gap_eV": 5.48, "band_gap_with_spin_orbit_eV": 5.46, "gap_type": "indirect", "valence_top_at": "Γ", "conduction_bottom_at": "near k = (0.12, 0.01, −0.45)", "least_direct_gap_eV": 5.7, "gaps_to_the_conduction_edge_at_other_points_eV": {"near k = (0.12, 0, 0.36)": 5.64, "near k = (0.36, 0, −0.39)": 5.92, "near k = (0.29, 0.49, 0.35)": 5.93, "near k = (0.05, 0.5, 0.34)": 5.95, "near k = (0.3, 0, 0.18)": 6.05, "zone-boundary point k = (0, 0.5, 0)": 6.09, "near k = (0.37, 0, −0.1)": 6.13}, "bowing_at_this_x_eV": 1.57, "end_members_gaps_in_this_structure_eV": {"GaTaO4": 5.17, "ScTaO4": 5.84}, "mixing_energy_meV_per_atom": 6.7, "interaction_parameter_eV_per_shared_site": 0.214, "formation_energy_eV_per_atom": -3.276, "density_g_per_cm3": 7.2, "volume_Å3_per_atom": 11.38, "volume_above_vegards_law_percent": 0.0, "mean_nearest_neighbour_distances_Å": {"Ga–O": 2.01, "Sc–O": 2.11}}, "ground_state": {"method": "r²SCAN", "program": "dft", "energy_above_hull_meV_per_atom": 7}, "notes_on_the_results": {"notes": ["The bowing is of the gap from Γ to near k = (0.12, 0.01, −0.45), which is 5.17 eV in GaTaO4 and 5.98 in ScTaO4.", "The structure is the supercell's average, in GaTaO4's symmetry, and the atoms lie up to 0.12 Å from its sites. A learned potential took the relaxation's first steps, and DFT finished it.", "The formation energy is relative to hcp Sc (ferromagnetic in r²SCAN, unlike the real metal; the moments lower that metal by about 40 meV per Sc atom), α-Ga, bcc Ta and O₂ molecules."]}, "run_times": {"this_property": ["r²SCAN single point, 4 runs (12 atoms): from 3 s (48 k-points) to 36 s (300 k-points) on 4 vCPUs, summing to 74 s.", "r²SCAN relaxation (12 atoms, 72 k-points, 6 steps): 8 s on 4 vCPUs (AMD EPYC).", "r²SCAN single point with band energies (12 atoms, 72 k-points, bands at 163 k-points): 9 s on 16 vCPUs (AMD EPYC).", "r²SCAN single point with band energies, 2 runs (12 atoms, 72 k-points): 7 s (bands at 85 k-points) and 11 s (bands at 99 k-points) on 4 vCPUs (Intel Xeon).", "r²SCAN+SOC single point with band energies (12 atoms, 48 k-points, bands at 16 k-points): 6 s on 16 vCPUs (AMD EPYC).", "The learned potential PET-MAD, first guess at the structure, which DFT may not use (12 atoms): 15 s on 4 vCPUs (AMD EPYC).", "r²SCAN single point, 4 runs (12 atoms): from 9 s (80 k-points) to 14 s (300 k-points) on 4 vCPUs (Intel Xeon), summing to 44 s.", "r²SCAN relaxation, 3 runs (12 atoms): from 6 s (48 k-points, 2 steps) to 13 s (72 k-points, 6 steps) on 4 vCPUs (Intel Xeon), summing to 31 s.", "r²SCAN relaxation (120 atoms, 2×2×2 k-mesh, 5 steps): 81 s on 16 vCPUs (Intel Xeon).", "r²SCAN single point with band energies, 2 runs: 8 s (12 atoms, 72 k-points, bands at 147 k-points) and 90 s (120 atoms, 1 k-point, bands at 12 k-points) on 16 vCPUs (Intel Xeon).", "r²SCAN single point with band energies, 4 runs (12 atoms): from 6 s to 7 s (both of those: 10 k-points, bands at 9 k-points) on 4 vCPUs (Intel Xeon), summing to 27 s.", "The learned potential PET-MAD, relaxations of the shaken end members, with the choice of their supercell (120 atoms): 28 s on 4 vCPUs (Intel Xeon).", "HSE06 single point with band energies, 4 runs (12 atoms, bands at 9 k-points): from 8 s (48 k-points) to 13 s (10 k-points) on 16 vCPUs, summing to 46 s.", "icet and the learned potential PET-MAD, search for a special quasirandom structure, and its relaxation to start DFT from (120 atoms): 51 s on 4 vCPUs (Intel Xeon).", "r²SCAN+SOC single point with band energies, 2 runs (12 atoms, 10 k-points, bands at 9 k-points): 15 to 16 s each on 4 vCPUs (Intel Xeon).", "HSE06 single point with unfolded bands (120 atoms, 1 k-point, bands at 9 k-points): 62 min on 16 vCPUs (Intel Xeon).", "Together these used 18 vCPU-hours.", "Of these, the runs added for a random alloy's supercell (methods run: r²SCAN, a learned potential, HSE06, r²SCAN+SOC) used 18 vCPU-hours.", "A calculation may also rest on runs that weren't added for it.", "Its runs, timed or not, include those on its pure end members."]}}